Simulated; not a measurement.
{"formula": "MnNi2Pt", "space_group": "P4/mmm", "property": "Bader charges", "method": {"name": "r²SCAN, with Bader's analysis of the density", "program": "our DFT code", "known_error": "In our tests on over 100 crystals, our DFT code's and VASP's mean charges of an element differed by 0.01 e in the median, and by about 0.3 e at most, in perchlorates, where our DFT code's match a calculation with all the electrons."}, "notes": ["A Bader charge is not an oxidation state: in a salt it's usually smaller, and in an alloy it also counts how the atoms share the space.", "Our own script averages the atoms' charges, and gives any maximum of the density on a bond between two like atoms of a non-metal or metalloid to those atoms.", "Electrons between the atoms, as in an electride, count as an atom's unless the density has a maximum there.", "The values leave out spin–orbit coupling.", "The remaining notes are on the crystal's structure and ground state.", "r²SCAN can give a metal moments that are too large, or that the real one lacks, and can choose the wrong order."], "structure": {"cell": {"a": 3.692, "c": 3.682}, "sites": [["Mn", "1a", 0, 0, 0], ["Ni", "2e", 0, 0.5, 0.5], ["Pt", "1c", 0.5, 0.5, 0]], "relaxed_in": "r²SCAN", "starting_structure": "a calculated one from the Open Quantum Materials Database"}, "values": {"mean_charges_e": {"Mn": 0.87, "Ni": 0.05, "Pt": -0.96}, "mean_basin_volumes_Å3": {"Mn": 9.9, "Ni": 11.2, "Pt": 18.0}}, "ground_state": {"method": "r²SCAN", "program": "our DFT code", "energy_above_hull_meV_per_atom": 22, "magnetic_order": "ferromagnetic"}, "run_times": {"this_property": ["Our DFT code, r²SCAN single point with Bader charges (4 atoms, 4,056 k-points, spin-polarised): 79 s on 4 vCPUs (AMD EPYC)."]}}